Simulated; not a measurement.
{"material": "amorphous Fe₆₆Co₁₄P₁₀W₁₀", "nominal_atomic_percent": {"Co": 14.0, "Fe": 66.0, "P": 10.0, "W": 10.0}, "how_its_cells_were_made": "The learned potential PET-OMat-S 1.0 cooled 4 melts of about 100 atoms (starting temperature 1900 to 2200 K) at 21 to 71 K/ps, with its pressure corrected to DFT's, to 45% of their starting temperature, and then to 300 K in a few ps. VASP, in r²SCAN at one k-point, with collinear spin from a ferromagnetic start, then relaxed each glass's atoms and volume at 0 K. So fast a quench leaves more disorder than a real glass has, and the composition may really crystallise or unmix.", "cell": "Number 2 of 4. One cell's values scatter about the glass's.", "atoms_in_the_cell": {"Co": 14, "Fe": 66, "P": 10, "W": 10}, "structure": {"method": "A learned potential's quench, relaxed in r²SCAN by VASP.", "cubic_cell_side_angstrom": 10.665, "positions_angstrom": {"Co": [[4.12, 7.46, 10.16], [3.21, 7.87, 7.81], [7.55, 2.96, 5.92], [6.33, 10.27, 2.14], [8.08, 5.27, 6.94], [7.62, 1.53, 10.11], [4.8, 9.64, 8.53], [8.48, 4.91, 4.67], [5.79, 10.4, 6.37], [0.55, 5.91, 1.93], [3.56, 1.66, 0.6], [4.4, 5.81, 1.56], [6.25, 6.58, 0.34], [9.88, 3.8, 6.28]], "Fe": [[6.76, 6.75, 5.72], [10.17, 1.66, 6.83], [4.67, 5.19, 9.54], [4.68, 0.01, 4.34], [0.52, 4.62, 4.19], [9.95, 5.25, 8.68], [8.02, 0.77, 6.6], [7.61, 9.0, 6.11], [9.96, 9.85, 7.33], [4.61, 6.4, 4.34], [5.86, 4.61, 5.27], [8.41, 10.23, 0.57], [2.25, 7.83, 1.41], [7.1, 3.26, 3.55], [9.09, 3.98, 2.25], [1.72, 9.97, 8.53], [7.2, 0.7, 4.28], [0.36, 4.47, 0.17], [1.77, 1.69, 7.78], [1.47, 8.72, 5.96], [7.45, 5.28, 9.41], [9.83, 0.76, 9.18], [5.38, 2.29, 5.06], [3.8, 1.12, 8.8], [8.11, 7.82, 10.28], [3.27, 9.88, 10.52], [0.64, 9.94, 0.34], [7.99, 1.69, 1.84], [3.24, 1.72, 5.92], [2.28, 6.44, 5.69], [10.14, 0.43, 2.66], [2.12, 0.05, 4.26], [10.53, 6.01, 6.25], [4.77, 8.18, 6.09], [0.06, 7.01, 10.3], [1.73, 0.98, 1.83], [1.01, 2.18, 4.85], [9.27, 2.29, 4.31], [5.9, 8.94, 10.64], [2.29, 3.72, 2.11], [7.35, 8.08, 1.86], [3.39, 1.93, 3.41], [3.91, 3.45, 7.55], [1.47, 3.89, 6.81], [5.96, 1.54, 7.81], [8.52, 7.77, 4.21], [0.63, 7.66, 7.91], [2.61, 3.4, 9.74], [2.59, 6.0, 3.11], [0.62, 7.37, 3.96], [4.79, 7.98, 2.0], [9.79, 10.42, 4.95], [2.44, 5.62, 0.34], [3.93, 10.31, 2.1], [5.54, 2.92, 9.68], [10.28, 1.86, 0.61], [6.1, 8.64, 4.03], [3.36, 10.12, 6.61], [8.78, 5.9, 0.77], [6.12, 4.32, 7.65], [0.17, 3.06, 8.93], [4.75, 4.07, 3.11], [4.28, 5.82, 6.88], [5.6, 0.54, 10.57], [5.52, 1.79, 2.32], [8.8, 3.54, 10.52]], "P": [[1.15, 0.23, 6.26], [0.29, 2.74, 2.65], [1.62, 1.18, 10.05], [8.35, 9.75, 3.07], [9.38, 6.13, 3.04], [1.22, 9.42, 2.65], [9.91, 8.17, 5.85], [4.21, 3.71, 0.82], [2.05, 7.92, 9.75], [9.75, 9.1, 9.48]], "W": [[8.3, 2.97, 8.23], [6.6, 4.14, 1.06], [6.78, 5.92, 2.98], [8.7, 7.44, 7.88], [6.1, 7.34, 8.34], [3.15, 4.12, 4.96], [1.93, 5.56, 8.5], [9.91, 8.28, 1.8], [3.17, 8.45, 4.0], [7.38, 9.92, 8.67]]}}, "density": {"method": "The volume that VASP's r²SCAN gave after the learned potential's quench.", "known_error": "Against 31 measured amorphous metals it was 3% high on average, and its root-mean-square error in a change was 9%.", "g_per_cm3": 9.11}}